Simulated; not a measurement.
{"formula": "MnAg2Au9", "space_group": "P4/mmm", "property": "magnetic ground state among collinear orders", "method": {"name": "r²SCAN", "program": "dft", "known_error": "On metals of V to Ni other than oxides and halides in our tests, it told rightly whether a magnet has a net moment or is an antiferromagnet in 82 of 96, made strong magnets' net moments 14% too large on average, and gave moments to 13 of 22 that have no magnetic order. Its competing phases and elements may have used any of our builds. Put on one zero, their energies agreed within 0.13 meV per atom in nine of ten, but about one magnetic run in fifty ended in another state."}, "notes": ["The moments are spins alone, and a site's is that within a sphere whose radius is about 0.4 of its atom's shortest bond.", "The values with spin–orbit coupling rest on a further run, with no atom moved and the spins started along c. All the others leave it out.", "Plain r²SCAN's moments in the antiferromagnetic metals that we tested were about right where the measured ones are large, but 1 to 2 μB too high where those are about 2 μB or less. Plain r²SCAN also gives moments, small or large, to many metals that have no magnetic order."], "caution": "Some of these results are doubtful; see the notes after them.", "structure": {"cell": {"a": 4.121, "c": 12.221}, "sites": [["Mn", "1a", 0, 0, 0], ["Ag", "2g", 0, 0, 0.3327], ["Au", "1c", 0.5, 0.5, 0], ["Au", "2e", 0, 0.5, 0.5], ["Au", "2h", 0.5, 0.5, 0.332], ["Au", "4i", 0, 0.5, 0.1628]], "relaxed_in": "r²SCAN", "starting_structure": "a calculated one from the Alexandria database"}, "values": {"magnetic_order": "antiferromagnetic", "kind_of_order_is_decided_in_this_method": true, "net_moment_μB_per_formula_unit": 0.0, "site_moments_μB": {"Mn": [4.38, -4.38]}, "with_spin_orbit": {"sizes_of_spin_moments_μB": {"Mn": 4.37}}, "without_it_on_the_same_k_points": {"sizes_of_spin_moments_μB": {"Mn": 4.38}}, "list_of_orders": [{"order": "the ground state's order (spins opposed in half of the Mn–Mn pairs at 4.12 Å and all at 12.24 Å)", "energy_meV_per_magnetic_atom": -33}, {"order": "spins opposed in half of the Mn–Mn pairs at 4.12 Å and none at 12.24 Å", "energy_meV_per_magnetic_atom": -29}, {"order": "spins opposed in none of the Mn–Mn pairs at 4.12 Å and all at 12.24 Å", "energy_meV_per_magnetic_atom": -16.7}, {"order": "parallel spins", "energy_meV_per_magnetic_atom": 0}, {"order": "spins opposed in all of the Mn–Mn pairs at 4.12 Å and none at 12.24 Å", "energy_meV_per_magnetic_atom": 10.6}]}, "ground_state": {"method": "r²SCAN", "program": "dft", "energy_above_hull_meV_per_atom": 9}, "notes_on_the_results": {"notes": ["By their coarse meshes of k-points, the list's energies can be several meV off.", "Spins are opposed in half of the Mn–Mn pairs at 4.12 Å and in all at 5.83 Å. The spins form alternating (101) layers, 3.9 Å apart.", "This is the lowest state found from six collinear starts. The list's distances and energies, per Mn, are from rougher runs with fewer k-points, on the structure relaxed from parallel spins. With the two compared states relaxed and with the full k-points, this state lies 25 meV per Mn below parallel spins. The list leaves out further states, from +14.1 up.", "In its magnetic order, a distortion strains the crystal by up to 0.3%, which is averaged out in the structure that is given."]}}